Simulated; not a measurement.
{"formula": "V3NiIr2", "space_group": "Cmmm", "property": "altermagnetism and spin splitting", "method": {"name": "r²SCAN", "program": "dft", "known_error": "Its classing of a given order agreed with a second analysis for all 137 antiferromagnets in our tests, so it is as sure as the calculated order and structure."}, "notes": ["The values leave out spin–orbit coupling."], "caution": "The crystal's structure or ground state is in some doubt; see the notes after the results.", "structure": {"cell": {"a": 3.776, "b": 11.245, "c": 3.679}, "sites": [["V", "2a", 0, 0, 0], ["V", "4i", 0, 0.3373, 0], ["Ni", "2c", 0.5, 0, 0.5], ["Ir", "4j", 0, 0.1616, 0.5]], "relaxed_in": "r²SCAN", "starting_structure": "a calculated one from the Alexandria database"}, "values": {"is_altermagnet": false, "largest_spin_moment_within_a_sphere_μB": 0.61}, "ground_state": {"method": "r²SCAN", "program": "dft", "energy_above_hull_meV_per_atom": 48, "magnetic_order": "antiferromagnetic"}, "notes_on_the_results": {"notes": ["In the calculated order, spins are opposed in all of the V2–V2 pairs at 2.72 Å and in all at 3.66 Å. An element's sites are numbered as they come in the structure. The real crystal's pattern can be another.", "It isn't an altermagnet, since an inversion takes one spin's atoms to the other's, which makes the two spins' bands the same at every k-point. None of the orders that were searched is one.", "The remaining notes are on the crystal's structure and ground state.", "DFT often gives a metal weak moments that the real one lacks, so this one's may not be real."]}}